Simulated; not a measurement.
{"formula": "LaCuSnS3", "space_group": "Pnma", "property": "Mössbauer parameters", "of": {"nucleus": "119Sn"}, "method": {"name": "r²SCAN", "program": "dft", "known_error": "In our tests its isomer shifts missed 27 measured ones by 0.12 mm/s on average, and its splittings were typically a quarter off, and too large for tin(II)."}, "notes": ["The parameters are for atoms at rest. Velocities are for the γ ray of 23.87 keV. The splitting has the sign of eQVzz, for the excited level's tabulated quadrupole moment Q of −132 mb (Stone, IAEA, INDC(NDS)-0833, 2021).", "The isomer shift is against CaSnO₃ or SnO₂, from the density at the nucleus by a straight line that is fitted to the measured shifts of 27 sites. How well it ranks similar crystals hasn't been tested.", "Spin–orbit coupling is left out, which can move the gradients at and beside Sn. In our tests it moved some heavy elements' by next to nothing, and Bi's in Bi₂Se₃ by over half.", "Where the asymmetry is near 1, the signs and Vzz's axis say little.", "The remaining notes are on the crystal's structure and ground state.", "r²SCAN puts Cu's and Ag's filled d levels too high, so such a compound's gap is typically 0.6 to 1.1 eV too narrow, and can close."], "values": {"sites": {"Sn": {"isomer_shift_mm_per_s": 3.74, "quadrupole_splitting_mm_per_s": 0.65, "Vzz_1e21_V_per_m2": 6.82, "asymmetry": 0.98}}}, "structure": {"cell": {"a": 8.079, "b": 4.129, "c": 15.997}, "sites": [["La", "4c", 0.2385, 0.25, 0.0411], ["Cu", "4c", 0.1267, 0.25, 0.3703], ["Sn", "4c", 0.0984, 0.25, 0.7643], ["S", "4c", 0.0118, 0.25, 0.6004], ["S", "4c", 0.194, 0.25, 0.2253], ["S", "4c", 0.3764, 0.25, 0.4373]], "relaxed_in": "r²SCAN", "starting_structure": "a calculated one from the Open Quantum Materials Database"}, "ground_state": {"method": "r²SCAN", "program": "dft", "energy_above_hull_meV_per_atom": 48, "magnetic_order": "none"}, "notes_on_the_results": {"notes": ["At Sn the asymmetry is so near 1 that the quadrupole splitting and Vzz have no sign.", "By Löwdin's projections, Sn's valence shell holds 1.87 s and 1.65 p electrons, of which the p orbital along the axis of Vzz holds 0.60 electrons, and the two across it 0.52 each on average. These counts move charge from anions to cations, so they compare only between sites with like neighbours, and to about 0.03 electron. In our tests an imbalance of under 0.2 electron followed the gradient poorly. In a few test crystals an s electron was worth about +3.6 mm/s of shift, and a p electron −0.4."]}, "run_times": {"this_property": ["r²SCAN single point with electric field gradients (24 atoms, 80 k-points): 16 s on 16 vCPUs (AMD EPYC).", "r²SCAN single point (24 atoms, 80 k-points): 18 s on 16 vCPUs (AMD EPYC).", "Together these used 9.1 vCPU-minutes."]}}